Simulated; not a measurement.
{"formula": "Ti3Sb2(PO4)6", "space_group": "R3", "property": "elastic stiffness", "method": {"name": "r²SCAN, from the stresses under small strains with the atoms relaxed, at 0 K", "program": "dft", "known_error": "In our tests of r²SCAN on semiconductors and insulators without moments, the bulk modulus was typically 6% from the measured one (167 crystals), and the shear modulus 4%, mostly too high (57)."}, "notes": ["The values leave out spin–orbit coupling.", "The remaining notes are on the crystal's structure and ground state.", "The gap in r²SCAN is typically 20 to 30% too narrow, by our tests."], "caution": "Some of these results are doubtful; see the notes after them.", "structure": {"cell": {"a": 8.397, "c": 22.856}, "sites": [["Ti", "3a", 0, 0, 0], ["Ti", "3a", 0, 0, 0.2061], ["Ti", "3a", 0, 0, 0.5248], ["Sb", "3a", 0, 0, 0.375], ["Sb", "3a", 0, 0, 0.8193], ["P", "9b", 0.0156, 0.7243, 0.1049], ["P", "9b", 0.0245, 0.3357, 0.2802], ["O", "9b", -0.0131, 0.1787, 0.5645], ["O", "9b", -0.0706, 0.1459, 0.2508], ["O", "9b", 0.0519, 0.833, 0.0491], ["O", "9b", 0.0504, 0.8428, 0.158], ["O", "9b", 0.0718, 0.8494, 0.7714], ["O", "9b", 0.1202, 0.3326, 0.3348], ["O", "9b", 0.1817, 0.4566, 0.621], ["O", "9b", 0.1537, 0.6505, 0.1114]], "relaxed_in": "r²SCAN", "starting_structure": "a calculated one from the Materials Project"}, "values": {"bulk_modulus_GPa": null, "shear_modulus_GPa": null, "young_modulus_GPa": null, "poisson_ratio": null, "elastically_stable": null, "elastic_constants_GPa": null, "density_g_per_cm3": 3.42}, "ground_state": {"method": "r²SCAN", "program": "dft", "energy_above_hull_meV_per_atom": 70, "magnetic_order": "none"}, "notes_on_the_results": {"notes": ["A strain of about 1% moves atoms by up to 0.37 Å, too far for the stresses to be taken as linear in it, so there are no reliable elastic constants. The crystal is very soft along that motion, or unstable. Atoms of the site O6, counting that element's sites in the structure's order, move furthest, one of them roughly along [120], under the strain ε₁ = +0.2%, ε₂ = +0.8%, ε₆ = −0.9% (x along a and y in the plane of a and b).", "A linear fit to the stresses all the same gives, in GPa, C₁₁ = 30.2, C₁₂ = 73.7, C₁₃ = 36.3, C₃₃ = 87.1, C₄₄ = 20.7, C₁₄ = 18.6, C₁₅ = 28.5 (atoms relaxed under strains of about 1%, x along a and y in the plane of a and b). By those the crystal would be mechanically unstable, but such a fit can't show that it is. These numbers may be far off, and don't count as results.", "The remaining notes are on the crystal's structure and ground state.", "The crystal's relaxation moved far from the starting structure."]}, "run_times": {"this_property": ["r²SCAN relaxation in a fixed cell for the elastic constants, 4 runs (35 atoms, 50 k-points): from 2.6 min (12 steps) to 4.3 min (11 steps) on 16 vCPUs (Intel Xeon), summing to 14 min."]}}